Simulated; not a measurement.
{"formula": "SrVF6", "space_group": "P-1", "property": "orbital make-up of the electronic states", "method": {"name": "r²SCAN+U (U = 1 eV on V), with Löwdin's projections of the states", "program": "our DFT code", "known_error": "In our tests on eleven compounds of Cr to Ni, VASP's U, which acts on other orbitals than our DFT code's, gave the d states 1 to 9 points more of the valence edge, in one made the lowest empty state another band's, and moved the d states' centre up by up to 0.4 eV and the anion's p down by up to 0.6 in the five where those were compared, while another choice of orbitals often changes a share by 10 to 60% of itself."}, "notes": ["Our DFT code projects the states on free atoms' orbitals, made orthogonal by Löwdin's method, and our own script averages over energy, so counts and shares are approximate.", "A shell's centre is the mean energy of the middle 80% of its filled states, over all its element's atoms, and its marks are the means around their 10% and 90% points. Its count includes its share of the bonds, so a formally empty shell has one too.", "What a shell has below the lowest energy that is counted, as in the 2s bands of N, O and F, is left out, so its count can be short.", "Energies are from the valence-band top, and states are counted down to −12 eV. A shell may have gaps between its marks, so its centre is a mean and needn't be a level. Weight in a distant band can pull a mark far out, and the centre too.", "The U lowers the filled states of the shell that it acts on and raises the empty ones, so these figures depend on its size.", "The shares of the highest filled and the lowest empty state are means over any states that are degenerate with them. Those within 0.3 eV can differ, since a flatter band nearby can outweigh that state.", "The rest of the states lies in shells that aren't named, such as most elements' outer s, or in no orbital, as between the atoms. Most metals' empty p shells aren't projected on, so their neighbours' counts and shares take in part of that weight.", "The empty d shell of Sr is projected on for the shares, and not for the counts.", "The d shell of Sr is wide enough to take in part of the neighbours' states, so its weight in the filled states can be too high.", "The remaining notes are on the crystal's structure and ground state.", "In our tests on five chlorides and bromides, the gap in r²SCAN with a U was up to 1.5 eV too narrow. We have tested no fluoride, whose gap may be several eV too narrow.", "r²SCAN+U can choose the wrong magnetic order, or give one to a crystal that really has none.", "A U can give moments to a compound with one d electron that really has none, as it does the metal SrVO₃, and VO₂, whose ions really pair.", "With a U, an order of the d orbitals can distort a crystal far more than it really does."], "caution": "The crystal's structure or ground state is in some doubt; see the notes after the results.", "values": {"filled_shells": {"V 3d": {"electrons_per_atom": 2.7, "centre_eV": -4.16, "lower_mark_eV": -6.1, "upper_mark_eV": 0.0}, "F 2p": {"electrons_per_atom": 5.6, "centre_eV": -4.09, "lower_mark_eV": -5.7, "upper_mark_eV": -2.8}}, "shares_within_0.3_eV_of_the_valence_band_top_percent": {"V 3d": 70, "F 2p": 27, "Sr 4d": 1, "the rest": 2}, "shares_within_0.3_eV_of_the_conduction_band_bottom_percent": {"V 3d": 80, "F 2p": 18, "Sr 4d": 1, "the rest": 2}, "shares_of_the_highest_filled_state_percent": {"V 3d": 69, "F 2p": 29, "the rest": 2}, "shares_of_the_lowest_empty_state_percent": {"V 3d": 82, "F 2p": 13, "Sr 4d": 3, "the rest": 1}, "other_spins_edge_below_the_valence_band_top_eV": 2.31, "other_spins_edge_above_the_conduction_band_bottom_eV": 0.76, "top_and_bottom_have_opposite_spins": false}, "structure": {"cell": {"a": 4.626, "b": 4.646, "c": 4.819, "alpha": 98.12, "beta": 98.09, "gamma": 98.47}, "sites": [["Sr", "1a", 0, 0, 0], ["V", "1h", 0.5, 0.5, 0.5], ["F", "2i", 0.1886, 0.2582, 0.5767], ["F", "2i", 0.2504, 0.5717, 0.1878], ["F", "2i", 0.4251, 0.8165, 0.747]], "relaxed_in": "r²SCAN+U (U = 1 eV on V)", "starting_structure": "a calculated one, made by putting other elements into a structure from the Materials Project or the Crystallography Open Database and relaxing it with the learned potential PET-OMat"}, "ground_state": {"method": "r²SCAN+U", "program": "our DFT code", "energy_above_hull_meV_per_atom": 0, "magnetic_order": "ferromagnetic", "kind_of_order_is_decided_in_this_method": false}, "notes_on_the_results": {"notes": ["The remaining notes are on the crystal's structure and ground state.", "The crystal's relaxation moved far from the starting structure.", "The crystal's relaxation began in space group R-3 with 8 atoms in the primitive cell, and didn't keep that symmetry.", "The magnetic order is undecided, since the lowest states are too close to rank with confidence.", "The gap depends on the order: in r²SCAN+U and on the same k-points, another state, with opposed spins and no net moment, has a gap that is 0.11 eV wider.", "The electrons with a U may settle in several states, and this is the lowest that a search found in this cell."]}, "run_times": {"this_property": ["Our DFT code, r²SCAN+U single point with density of states, 2 runs (8 atoms, 6×6×6 k-mesh, 12×12×12 k-mesh for the density of states, spin-polarised): 39 to 46 s each on 16 vCPUs (AMD EPYC).", "Of these, the runs added for the analysis of the shells (methods run: r²SCAN+U) used 10 vCPU-minutes.", "Of these, the runs added for the analysis of the band edges (methods run: r²SCAN+U) used 12 vCPU-minutes.", "A calculation may also rest on runs that weren't added for it."]}}